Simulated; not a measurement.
{"formula": "HfFeRuGa", "space_group": "I-4m2", "property": "magnetic ground state among collinear orders", "method": {"name": "r²SCAN", "program": "dft", "known_error": "On metals of V to Ni other than oxides and halides in our tests, it told rightly whether a magnet has a net moment or is an antiferromagnet in 82 of 96, made strong magnets' net moments 14% too large on average, and gave moments to 13 of 22 that have no magnetic order. Its competing phases and elements may have used any of our builds. Put on one zero, their energies agreed within 0.13 meV per atom in nine of ten, but about one magnetic run in fifty ended in another state."}, "notes": ["The moments are spins alone, and a site's is that within a sphere whose radius is about 0.4 of its atom's shortest bond.", "The values with spin–orbit coupling rest on a further run, with no atom moved and the spins started along c. All the others leave it out.", "r²SCAN puts the magnetic metals Cr, Fe and Co too low in energy beside many of their compounds, so one that has been made can seem unstable, most of all where that element is among its competing phases.", "Plain r²SCAN's moments in the antiferromagnetic metals that we tested were about right where the measured ones are large, but 1 to 2 μB too high where those are about 2 μB or less. Plain r²SCAN also gives moments, small or large, to many metals that have no magnetic order."], "caution": "Some of these results are doubtful; see the notes after them.", "values": {"magnetic_order": "antiferromagnetic", "kind_of_order_is_decided_in_this_method": true, "net_moment_μB_per_formula_unit": 0.0, "site_moments_μB": {"Fe": [1.97, -1.97]}, "with_spin_orbit": {"sizes_of_spin_moments_μB": {"Fe": 2.0}}, "without_it_on_the_same_k_points": {"sizes_of_spin_moments_μB": {"Fe": 1.99}}, "list_of_orders_from_another_structure_or_filling": [{"order": "spins opposed in 7/12 of the Fe–Fe pairs at 4.34 Å and half at 6.14 Å", "energy_meV_per_magnetic_atom": -116}, {"order": "spins opposed in half of the Fe–Fe pairs at 4.34 Å and 2/3 at 6.14 Å", "energy_meV_per_magnetic_atom": -116}, {"order": "the ground state's order (spins opposed in 2/3 of the Fe–Fe pairs at 4.34 Å and 1/3 at 6.14 Å)", "energy_meV_per_magnetic_atom": -93}, {"order": "spins opposed in half of the Fe–Fe pairs at 4.34 Å and all at 6.14 Å", "energy_meV_per_magnetic_atom": -79}, {"order": "parallel spins (1.3 μB on Fe)", "energy_meV_per_magnetic_atom": 0}]}, "structure": {"cell": {"a": 4.291, "c": 6.39}, "sites": [["Hf", "2a", 0, 0, 0], ["Fe", "2c", 0, 0.5, 0.25], ["Ru", "2d", 0, 0.5, 0.75], ["Ga", "2b", 0, 0, 0.5]], "relaxed_in": "r²SCAN", "starting_structure": "a calculated one from the Open Quantum Materials Database"}, "ground_state": {"method": "r²SCAN", "program": "dft", "energy_above_hull_meV_per_atom": 169}, "notes_on_the_results": {"notes": ["By their coarse meshes of k-points, the list's energies can be several meV off.", "The runs in the list of orders had another structure, spin state or filling of the orbitals than the ground state, so their energies don't measure the coupling of its spins.", "The crystal's relaxation began in space group F-43m with 4 atoms in the primitive cell, and didn't keep that symmetry.", "Spins are opposed in all of the Fe–Fe pairs at 4.29 Å and in half at 4.41 Å. The spins form (111) layers 1.4 Å apart, two up and two down. In the usual cubic axes of the undistorted crystal, they are (210) layers.", "This is the lowest state found from ten collinear starts. The list's distances and energies, per Fe, are from rougher runs with fewer k-points, on the structure to which parallel spins first relaxed. With the two compared states relaxed and with the full k-points, this state lies 62 meV per Fe below parallel spins. The order that is lowest in the list ends 8.1 meV per Fe above this one. The list leaves out further states, from −37 up.", "Parallel spins gain 80 meV per Fe by a distortion that changes the crystal's symmetry, to which an opposed order led, and the comparison allows for that."]}}